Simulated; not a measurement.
{"formula": "Er2Mn12P7", "space_group": "P-6", "property": "altermagnetism and spin splitting", "method": {"name": "r²SCAN", "program": "our DFT code", "known_error": "Its classing of a given order agreed with a second analysis for all 137 antiferromagnets in our tests, so it is as sure as the calculated order and structure."}, "notes": ["The class leaves out the moments of the 4f electrons that are held in the core, and so holds only while those have no order of their own.", "The remaining notes are on the crystal's structure and ground state.", "Er is calculated as trivalent, with its 4f electrons held in the core, so their moment and levels are left out. Its PAW file is pslibrary's, regenerated with an added f projector that was set by agreement with VASP.", "r²SCAN can give a metal moments that are too large, or that the real one lacks, and can choose the wrong order.", "r²SCAN's large moments on Mn made several metals' volumes over 5% too large in our tests."], "caution": "The crystal's structure or ground state is in some doubt; see the notes after the results.", "structure": {"cell": {"a": 9.612, "c": 3.654}, "sites": [["Er", "1a", 0, 0, 0], ["Er", "1d", "1/3", "2/3", 0.5], ["Mn", "3j", 0.0989, 0.3821, 0], ["Mn", "3j", 0.3913, 0.2181, 0], ["Mn", "3k", 0.0516, 0.765, 0.5], ["Mn", "3k", 0.5349, 0.104, 0.5], ["P", "1e", "2/3", "1/3", 0], ["P", "3j", 0.0844, 0.6208, 0], ["P", "3k", 0.2471, 0.0444, 0.5]], "relaxed_in": "r²SCAN", "starting_structure": "a calculated one from the Materials Project"}, "values": {"is_altermagnet_without_4f_moments": false, "largest_spin_moment_within_a_sphere_without_4f_moments_μB": 3.71}, "ground_state": {"method": "r²SCAN", "program": "our DFT code", "energy_above_hull_meV_per_atom": 0, "magnetic_order_without_4f_moments": "antiferromagnetic"}, "notes_on_the_results": {"notes": ["In the calculated order, spins are parallel out to 2.65 Å, and opposed in 1/3 of the Mn1–Mn3 pairs at 2.66 Å and in all of the Mn1–Mn2 pairs at 2.68 Å. An element's sites are numbered as they come in the structure. The real crystal's pattern can be another.", "It isn't an altermagnet, since a translation takes one spin's atoms to the other's, which makes the two spins' bands the same at every k-point. None of the orders that were searched is one.", "The remaining notes are on the crystal's structure and ground state.", "A non-collinear magnetic order, of which none was calculated, is likely to be lower.", "In its magnetic order, a distortion strains the crystal by up to 0.3% and shifts atoms by up to 0.04 Å, which is averaged out in the structure that is given."]}}